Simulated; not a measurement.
{"formula": "Bi2MgHfO6", "space_group": "R3", "property": "electronic permittivity and Born charges", "method": {"name": "HSE06 perturbation theory, with the ions held, on the structure from r²SCAN", "program": "dft", "known_error": "In our tests of HSE06 on 19 crystals without moments, the electronic permittivity was typically 2% from the measured one, and at worst 35% too low."}, "notes": ["The indices and the reflectance, at normal incidence, hold well below the gap and above the vibrations, and the polarisability is by Clausius and Mossotti's relation. A single permittivity is a mean over directions, and the single index and the reflectance follow from the mean electronic permittivity. The principal indices are listed lowest first, and the birefringence is their spread.", "Tensors have x along a and y in the plane of a and b, and a Born tensor is that of the atom at its site's listed position, with a row for each direction of the field. An element's sites are numbered in the structure's order.", "The structure's stability wasn't tested in HSE06.", "The values leave out spin–orbit coupling.", "The remaining notes are on the crystal's structure and ground state.", "With spin–orbit coupling a gap in r²SCAN is usually too narrow, so it needn't be nearer the real one than the gap without."], "structure": {"cell": {"a": 5.723, "c": 14.336}, "sites": [["Bi", "3a", 0, 0, 0], ["Bi", "3a", 0, 0, 0.4974], ["Mg", "3a", 0, 0, 0.7142], ["Hf", "3a", 0, 0, 0.2148], ["O", "9b", 0.0991, 0.3613, 0.7781], ["O", "9b", 0.1048, 0.7502, 0.2783]], "relaxed_in": "r²SCAN", "starting_structure": "a guess, made by putting other elements into a known structure and scaling its cell"}, "values": {"electronic_permittivity": 4.91, "refractive_index": 2.22, "principal_refractive_indices": [2.186, 2.232, 2.232], "birefringence": 0.046, "reflectance_below_the_gap": 0.143, "electronic_polarisability_Å3_per_formula_unit": 18.3, "electronic_permittivity_tensor": [[4.98, 0, 0], [0, 4.98, 0], [0, 0, 4.78]], "born_charges_e": [{"site": "Bi1", "mean": 4.41, "tensor": [[4.25, 0.39, 0], [-0.39, 4.25, 0], [0, 0, 4.71]]}, {"site": "Bi2", "mean": 4.64, "tensor": [[4.99, -0.5, 0], [0.5, 4.99, 0], [0, 0, 3.95]]}, {"site": "Mg", "mean": 2.33, "tensor": [[2.36, 0.05, 0], [-0.05, 2.36, 0], [0, 0, 2.25]]}, {"site": "Hf", "mean": 4.58, "tensor": [[4.74, 0.35, 0], [-0.35, 4.74, 0], [0, 0, 4.27]]}, {"site": "O1", "mean": -2.59, "tensor": [[-2.59, -0.71, 0.58], [-0.36, -2.52, 0.17], [0.56, 0.05, -2.66]]}, {"site": "O2", "mean": -2.73, "tensor": [[-3.09, 0.56, 0.5], [0.4, -2.69, 0.67], [0.36, 0.79, -2.4]]}]}, "ground_state": {"method": "r²SCAN", "program": "dft", "energy_above_hull_meV_per_atom": 39, "magnetic_order": "none"}, "notes_on_the_results": {"notes": ["The remaining notes are on the crystal's structure and ground state.", "Without spin–orbit coupling, a wide gap in r²SCAN of an oxide of Bi is typically within about 10% of the measured edge of absorption."]}, "run_times": {"this_property": ["HSE06 single point (10 atoms, 16 k-points): 9 s on 16 vCPUs (Intel Xeon).", "HSE06 DFPT permittivity and Born charges with their ground state (10 atoms, 16 k-points, further k-points of its own for the field's response): 32 s on 16 vCPUs (Intel Xeon).", "Together these used 11 vCPU-minutes."]}}